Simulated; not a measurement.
{"formula": "ScNbN2", "space_group": "P6_3/mmc", "property": "relaxed structure and formation energy", "method": {"name": "r²SCAN", "program": "dft", "known_error": "On compounds other than oxides and halides in our tests, it missed measured formation enthalpies by 0.06 eV per atom and volumes by 1.6% on average. Its competing phases and elements may have used any of our builds. Put on one zero, their energies agreed within 0.13 meV per atom in nine of ten, but about one magnetic run in fifty ended in another state."}, "notes": ["A learned potential took the relaxation's first steps, and DFT finished it. No distortion of lower symmetry was looked for, except any that an order of spins or orbitals brings, so the crystal may be unstable against one.", "The hull is built from a list of measured and predicted phases of these elements, in the same method. Most of those were relaxed by a learned potential and then loosely by DFT, which in a few left the potential's cell as it was.", "In our tests the cohesive energies of 22 transition metals missed by 0.4 eV per atom on average, and a compound carries its elements' errors in proportion.", "The formation energy is relative to hcp Sc (ferromagnetic in r²SCAN, unlike the real metal; the moments lower that metal by about 40 meV per Sc atom), bcc Nb and N₂ molecules.", "Our list of phases has no other structure of this formula, so none was compared."], "caution": "Some of these results are doubtful; see the notes after them.", "values": {"formation_energy_eV_per_atom": -1.874, "energy_above_hull_meV_per_atom": 0, "cohesive_energy_eV_per_atom": 6.88, "band_gap_eV": 0.06, "gap_is_direct": true, "least_direct_gap_eV": 0.06, "density_g_per_cm3": 6.38, "volume_Å3_per_atom": 10.8, "magnetic_order": "none", "dimensions_of_bonding": 3, "is_polar": false, "nearest_neighbours_Å": {"Sc–N": 2.2, "Nb–N": 2.22}, "neighbours": {"Sc": "6 N at 2.20 Å, 6 Sc at 3.07 Å and 6 Nb at 3.19 Å [ScN₆ octahedron]", "Nb": "6 N at 2.22 Å, 6 Nb at 3.07 Å and 6 Sc at 3.19 Å [NbN₆ trigonal prism]", "N": "3 Sc at 2.20 Å and 3 Nb at 2.22 Å"}, "lowest_mixture_of_other_formulas": [{"formula": "Sc5NbN6", "space_group": "C2/m", "share_of_atoms": 0.6, "formation_energy_eV_per_atom": -2.054, "structure_is_from": "Alexandria"}, {"formula": "NbN", "space_group": "P-62m", "share_of_atoms": 0.4, "formation_energy_eV_per_atom": -1.338, "structure_is_by_analogy": true}], "energy_above_that_mixture_meV_per_atom": -107}, "structure": {"cell": {"a": 3.068, "c": 10.591}, "sites": [["Sc", "2a", 0, 0, 0], ["Nb", "2c", "1/3", "2/3", 0.25], ["N", "4f", "1/3", "2/3", 0.6234]], "relaxed_in": "r²SCAN", "before_relaxation": {"source": "a calculated one, made by putting other elements into a structure from the Materials Project or the Crystallography Open Database and relaxing it with the learned potential PET-OMat", "space_group": "P6_3/mmc", "cell": {"a": 3.088, "c": 10.666}, "sites": [["Sc", "2a", 0, 0, 0], ["Nb", "2c", "1/3", "2/3", 0.25], ["N", "4f", "1/3", "2/3", 0.6232]]}}, "notes_on_the_results": {"notes": ["With a gap as narrow as this crystal's, r²SCAN can put the wrong valley lowest, as it does in Ge.", "Through its 6 N, Sc shares edges with 6 Sc and 6 Nb, and corners with 6 Nb. Through its 6 N, Nb shares edges with 6 Sc and 6 Nb, and corners with 6 Sc.", "The relaxed crystal is itself among the listed phases, one built by analogy with a form of ScTaN₂.", "No lower state came from starting with parallel spins.", "The band gap is direct, at Γ.", "In r²SCAN, a gap as narrow as this crystal's is often half the real one, or less."]}, "run_times": {"relaxation_and_ground_state": ["The learned potential PET-MAD, first guess at the structure, which DFT may not use (8 atoms): 12 s on 4 vCPUs (Intel Xeon).", "r²SCAN single point, 5 runs (8 atoms): from 4 s (576 k-points, light settings) to 15 s (1,280 k-points) on 4 vCPUs, summing to 35 s.", "r²SCAN relaxation (8 atoms, 576 k-points, 5 steps): 6 s on 4 vCPUs (AMD EPYC 9R45).", "r²SCAN single point with band energies, 2 runs (8 atoms, 676 k-points): 5 s (bands at 4 k-points) and 8 s (bands at 212 k-points) on 4 vCPUs (AMD EPYC).", "Together these used 4.4 vCPU-minutes."]}}